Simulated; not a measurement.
{"formula": "CdZnTe2", "space_group": "P-4m2", "property": "barrier to an atom's migration", "of": {"atom": "Te", "mechanism": "interstitial", "path": "the easiest"}, "method": {"name": "HSE06 in a supercell, on paths from nudged elastic bands in the learned potential PET-MAD", "program": "The DFT code, with UPET 0.3.1 and ASE 3.30 for the paths", "known_error": "In our tests on 21 barriers of charged defects in insulators, nearly all of them vacancies, HSE06 missed the measured one by 0.16 eV on average and was too low in 17, where r²SCAN missed by 0.13 eV; none of those defects was neutral."}, "notes": ["The barrier is the least energy, above the lowest form of one isolated interstitial, at which the hops that were found join into an endless path. The energy to make the interstitial, its binding to other defects, and zero-point motion are left out.", "The supercell has 64 atoms and repeats every 12.7 Å, with the crystal's lattice held. The supercell is neutral, but its interstitial may pass charge to the crystal's bands, and a real one may be charged. The lattice is r²SCAN+rVV10's, and HSE06's own could give another barrier. Nothing is added to HSE06 for the dispersion forces that the ground state's method has.", "The potential's own values, the hops' lengths and the size corrections come from structures that the learned potential PET-MAD relaxed and DFT didn't. The potential was trained on r²SCAN.", "Each energy has its own size correction, for the strain between the defect and its periodic copies, which the potential finds in a cell of 256 atoms.", "HSE06 samples the supercell's whole zone with one special k-point.", "For such a defect a potential can be much farther from DFT than for a simple ion in a salt.", "Fixed settings of the search for hops, unless a run says otherwise: BFGS relaxes the defect's forms to 0.015 eV/Å or for 150 steps, whichever comes first. A band starts with 5 to 9 images between its ends, and has springs of 1 eV/Å² and the improved tangent. FIRE moves it to 0.3 eV/Å or for 25 steps, and then, with its top image climbing and looser limits for the others, to 0.04 eV/Å or for 80 steps. A band that passes a resting place is split there. A top image that hasn't settled is then moved on its own, by BFGS. A hop is given up if its ends relax to other places, if over 0.12 eV/Å is left on its top image, or if an atom jumps over 2.2 Å between images. In a larger cell BFGS relaxes each form and saddle to 0.01 eV/Å or for 110 steps, with a saddle kept from moving along its band. Any band still running 120 minutes into the search is stopped, and so is any relaxation at 180 minutes.", "Fixed settings of DFT's correction of a hop: it takes up to 10 quasi-Newton steps, which start from the potential's force constants and move no atom over 0.2 Å. They end once the next is predicted to change the energy by under 0.02 eV, or 0.06 after the last that is allowed, and that change is added. A saddle whose first forces reach 0.15 eV/Å (rms) is also tested by a step off it, if any step is left. HSE06 takes its own such steps after the semilocal functional's, from that one's geometry and force constants wherever it has settled the cell.", "The values leave out spin–orbit coupling.", "The remaining notes are on the crystal's structure and ground state.", "The gap in r²SCAN+rVV10 is typically 20 to 30% too narrow, by our tests.", "With spin–orbit coupling a gap in r²SCAN+rVV10 is usually too narrow, so it needn't be nearer the real one than the gap without."], "caution": "Some of these results are doubtful; see the notes after them.", "values": {"barrier_eV": 0.24, "path_crosses_the_crystal": "along a, or along a like direction in a separate row", "hops_calculated_in_DFT": [{"between": "form A and form A", "atoms_move_by_Å": [1.65, 1.49, 1.49], "saddle_above_the_lowest_form_eV": 0.24}], "neighbours_of_the_atom_that_moves_farthest": {"at_the_limiting_saddle": "1 Zn at 2.49 Å and 4 Cd at 3.52 to 3.56 Å", "nearest_other_atom_there": "Te at 2.93 Å", "nearest_Zn_there_had_they_not_moved": "1.84 Å"}, "size_correction_in_the_barrier_eV": 0.0, "by_the_learned_potential_alone": {"barrier_eV": 0.31, "energies_along_the_limiting_hop_without_size_correction_eV": [0.0, 0.11, 0.26, 0.31, 0.27, 0.13, 0.0], "limiting_hop_bows_by_Å": 0.1}}, "structure": {"cell": {"a": 4.436, "c": 6.346}, "sites": [["Cd", "1a", 0, 0, 0], ["Zn", "1c", 0.5, 0.5, 0.5], ["Te", "2g", 0, 0.5, 0.2705]], "relaxed_in": "r²SCAN+rVV10", "starting_structure": "an ordered model of a disordered alloy, made by putting other elements into a structure from the Materials Project or the Crystallography Open Database and relaxing it with the learned potential PET-OMat"}, "ground_state": {"method": "r²SCAN+rVV10", "program": "dft", "energy_above_hull_meV_per_atom": 12, "magnetic_order": "none"}, "notes_on_the_results": {"notes": ["As the potential relaxes it, without DFT, the interstitial can rest in several forms. Form A is a pair of Te atoms 2.79 Å apart, in place of one on a site of Te. Form B, which is 0.35 eV higher, is a pair of Te atoms 2.82 Å apart, in place of one on a site of Te. Form C, which is 0.69 eV higher, is a pair of Te atoms 2.68 Å apart, in place of one on a site of Te.", "For the interstitial, DFT's energy is that of a structure which the potential relaxed and DFT didn't, since DFT's forces on it were already small.", "For comparison, r²SCAN+rVV10 by the DFT code puts the limiting saddle 0.22 eV above the same form of the interstitial, with the same correction for the cell's size, where HSE06 has 0.24. The semilocal functional's forces were already small for the interstitial and the saddle, which it left as the potential had relaxed them.", "The interstitial and the saddle were both started with a spin, and ended with none.", "On the interstitial as the potential had relaxed it, HSE06 found forces of 0.07 eV/Å (rms), so small that the gain from relaxing was only estimated. On the saddle as the potential had relaxed it, HSE06 found forces of 0.08 eV/Å (rms), and took 1 step, which moved atoms by up to 0.05 Å.", "HSE06's barrier was sought only for the easiest path. In the semilocal functional, the easiest path takes 0.22 eV, and joining hops into one network in all three directions takes 0.70 eV, by a calculation that rests partly on structures which only the potential PET-OMat relaxed.", "In the supercell the potential has 0.31 eV for the saddle that limits its own easiest path, and on the same structures, with no atom moved, a second potential, PET-OMat, has 0.19 eV.", "The search follows a limited number of forms and hops, and can miss a lower path. Of 40 candidate hops, 14 were followed to a saddle, and 5 of those proved to be several hops in a row.", "The remaining notes are on the crystal's structure and ground state.", "Another structure of this formula, one from the Materials Project in space group I-42d, lies 8 meV per atom below the crystal."]}, "run_times": {"this_property": ["HSE06 single point (4 atoms, 75 k-points): 10 s on 16 vCPUs (AMD EPYC).", "HSE06 single point, 3 runs (65 atoms, 1 k-point, spin-polarised): 2.4 to 2.5 min each on 32 vCPUs (AMD EPYC), summing to 7.4 min.", "The learned potential PET-MAD, relaxations and nudged elastic bands for an interstitial's hops (65 atoms, at least 14 paths, minima and saddles relaxed again with 257 atoms): 19 min on 16 vCPUs (AMD EPYC).", "The learned potential PET-MAD, finite-difference Hessian to precondition DFT's steps, 2 runs (65 atoms): 38 to 42 s each on 4 vCPUs (Intel Xeon).", "r²SCAN+rVV10 single point, 2 runs (65 atoms, 1 k-point, spin-polarised): 25 to 37 s each on 16 vCPUs (AMD EPYC).", "Together these used 9.3 vCPU-hours."]}}